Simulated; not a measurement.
{"formula": "BiCu2InSe4", "space_group": "I-42m", "property": "refractive index and optical absorption", "method": {"name": "r²SCAN+rVV10 by independent particles, moved to HSE06's gap, without excitons, local fields, phonons or spin–orbit coupling", "program": "dft", "known_error": "In our tests on 54 crystals with direct gaps over 1.2 eV, it missed the refractive index measured below the gap by 3% on average, while Abbe numbers were about a quarter too high, and absorption near the edge was often only half the measured."}, "notes": ["If p, d or f levels of Bi form a band edge, spin–orbit coupling mixes them, which can brighten a weak or forbidden transition, though not one that parity forbids.", "The onsets share the error of HSE06's gap. In our tests on 56 compounds of Tl, Pb or Bi, HSE06 without spin–orbit coupling missed the measured gap by 0.5 eV on average, and was usually too wide.", "Coordinates of k are in the reciprocal axes of the conventional cell.", "The remaining notes are on the crystal's structure and ground state.", "r²SCAN+rVV10 puts Cu's and Ag's filled d levels too high, so such a compound's gap is typically 0.6 to 1.1 eV too narrow, and can close.", "With spin–orbit coupling a gap in r²SCAN+rVV10 is usually too narrow, so it needn't be nearer the real one than the gap without."], "caution": "Some of these results are doubtful; see the notes after them.", "values": {"refractive_index_at_long_wavelengths": 3.13, "electronic_permittivity": 9.77, "refractive_index_at_589_nm": 4.04, "refractive_index_at_589_nm_by_polarisation": {"across c": 4.12, "along c": 3.91}, "birefringence_at_long_wavelengths": 0.114, "birefringence_at_589_nm": 0.212, "abbe_number": null, "onset_of_direct_absorption_at_1_per_μm_eV": 1.66, "onset_above_band_gap_eV": 0.37, "onset_of_direct_absorption_at_10_per_μm_eV": 1.9, "direct_absorption_at_589_nm_per_μm": 16, "efficiency_of_an_ideal_solar_cell_0.5_μm_thick_by_direct_absorption_percent": 21.2}, "structure": {"cell": {"a": 5.967, "c": 11.597}, "sites": [["Bi", "2a", 0, 0, 0], ["Cu", "4d", 0, 0.5, 0.25], ["In", "2b", 0, 0, 0.5], ["Se", "8i", 0.233, 0.233, 0.3522]], "relaxed_in": "r²SCAN+rVV10", "starting_structure": "a calculated one from the Alexandria database"}, "ground_state": {"method": "r²SCAN+rVV10", "program": "dft", "energy_above_hull_meV_per_atom": 90, "magnetic_order": "none"}, "notes_on_the_results": {"notes": ["Every transition is moved up by 0.57 eV, which makes the least direct gap 1.66 eV, as in HSE06. The band gap in HSE06 is 1.29 eV, and without phonons nothing is absorbed between the two.", "The transition across r²SCAN+rVV10's least direct gap, at a point near k = (0.04, 0, 0.48), is weak: its Kane energy 2|p|²/m is 0.23 eV, as a mean over polarisations (0.03 across c and 0.62 along c). The first transition at that point whose mean Kane energy is 1 eV or more lies 2.64 eV higher.", "The polarisations' onsets lie close together: their spread, from where one reaches 1 per μm to where all do, is 0.04 eV.", "Up to 9 eV, the mean ε₂, smoothed by 0.1 eV, has 5 peaks, of which the lowest in energy and the most prominent are 11 at 3.4 eV, 10 at 5.0 eV, 9.9 at 5.9 eV and 6.1 at 7.7 eV.", "Light of 589 nm lies above the direct gap, so the index there is the real part of a complex one, which we haven't tested and which can change fast with the wavelength. The mean index doesn't rise from 656 nm to 486, where it is 3.94 and 3.69, so it has no Abbe number.", "Sunlight (AM1.5G) offers 36.2 mA/cm² above the band gap of 1.29 eV, of which a film 500 nm thick on a mirror, with no reflection at its front, absorbs 23.5 by direct transitions. With only the radiative loss of a perfect absorber with that gap, a film's efficiency would be 21.2%. With so indirect a gap a real film also absorbs with a phonon's help, as silicon does, and could be far more efficient.", "Spin–orbit coupling, which is left out, narrows the least direct gap by 0.42 eV, and may move the onsets by as much. A solar cell's efficiency could be far from this one."]}, "run_times": {"this_property": ["HSE06 single point with band energies (8 atoms, 75 k-points, bands at 8 k-points): 26 s on 16 vCPUs (AMD EPYC).", "HSE06 single point (8 atoms, 75 k-points): 18 s on 16 vCPUs (AMD EPYC).", "r²SCAN+rVV10 single point with independent-particle optics (8 atoms, 147 k-points, 103 bands, k·p interpolation between the k-points): 41 s on 4 vCPUs (AMD EPYC).", "r²SCAN+rVV10 single point with independent-particle optics (8 atoms, 147 k-points, 1 k-point for the optics, 13 empty bands): 30 s on 4 vCPUs (AMD EPYC).", "Together these used 16 vCPU-minutes."]}}